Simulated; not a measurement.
{"material": "amorphous SiO₂/largely crystalline HfO₂ with an oxide layer of 50% Ba and 50% Yb", "family": "dipole layers between amorphous silica and largely crystalline hafnia", "design": {"dopant": "Ba", "codopant": "Yb", "share": 50}, "added_cations_1e14_per_cm2": {"Ba": 3.63, "Yb": 3.63}, "method": "Learned potentials made this structure. NEP89 quenched the two films, and PET-MAD relaxed them, and then, with every mass set to 25 u, melted the middle of the stack at 5000 K, held it at 3200 K for 4.5 ps, cooled it to 1400 K in 9 ps and then to 100 K, and relaxed it. r²SCAN in VASP at 420 eV (PAW, Γ point, dipole correction) then relaxed it for up to 12 steps, towards 0.12 eV/Å. Atoms tagged 0 stayed where the potentials put them, and those tagged 2 moved as one body. A threshold shift is the vacuum step of a blank, which is the same stack with a layer of HfO₂, less this stack's. The learned potential is poor for open 4f shells, so it melted Lu in place of Yb, and only the DFT relaxation tells the two apart. There Yb is trivalent, with its 4f electrons held in the core, so their levels are left out of the gap. Our DFT code has no PAW file of Eu, Gd or Yb with 4f in the core, so VASP calculated these cells. The undoped ones are our DFT code's.", "check_against_measurements": "This method missed its check: for six elements, differences between mean shifts were 0.32 V off, where 0.25 was allowed and predicting no change gives 0.44. That supports a large change's direction, and not its size. The other quantities are unchecked. No measured shift was compared for Ba. No measured shift was compared for Yb.", "limits": "There is no silicon channel, gate metal or fixed charge, and the layer was put at the interface by hand. The potentials have no explicit long-range electrostatics. PET-MAD's energies favour large dipoles more than r²SCAN's do, so it probably exaggerates differences between layers. The slab's free faces can set its gap. The melt's height is fixed by an assumed volume for each oxide, which the added thickness mostly repeats.", "note": "This is one small glass. Its step scatters from glass to glass by 0.6 to 1.2 V, depending on the layer, so only the mean of many is a prediction. A state's shares are of its weight inside VASP's PAW spheres, and another division would give other shares.", "zero_of_the_shifts": "The blank only adds HfO₂ to HfO₂, which should shift nothing, yet its vacuum step lies 0.26 ± 0.05 V from that of the stack with no layer, for an unknown cause. So the zero of these shifts is unsure by about that much, and those from the blank were mostly more negative than the measured ones.", "threshold_shift_of_all_cells_V": {"mean": -0.922, "standard_error": 0.08, "cells": 127, "mean_from_the_stack_with_no_layer": -0.654}, "r2SCAN": {"vacuum_step_hafnia_less_silica_eV": -0.819, "slab_gap_eV": 3.936, "highest_filled_state_shares": {"O": 0.87, "Si": 0.0, "Hf": 0.02, "Ba": 0.01, "Yb": 0.1}, "lowest_empty_state_shares": {"O": 0.14, "Si": 0.0, "Hf": 0.86, "Ba": 0.0, "Yb": 0.0}, "threshold_shift_V": -0.564, "largest_force_left_eV_per_angstrom": 0.263, "dopants": {"Ba": {"effective_coordination_number": 5.39, "oxygen_bond_angstrom": 2.722, "share_of_its_oxygens_on_Si": 0.23, "share_of_its_oxygens_on_Hf": 0.68}, "Yb": {"effective_coordination_number": 4.77, "oxygen_bond_angstrom": 2.154, "share_of_its_oxygens_on_Si": 0.44, "share_of_its_oxygens_on_Hf": 0.44}}, "Si_O_Si_bridges": 45, "oxygens_on_one_Si": 6, "O_O_bonds": 0}, "structure_from_the_learned_potentials": {"cell_angstrom": [10.5, 10.5, 29.0], "elements": "O O O O O O O O Si O Si O O O Si O Si O O Si O Si O O Si Si Si O O O Si O O O Si O Si O O O Si O O O O O O O O Si Si Si Si O Si O O O O Si O O Si O Si O Si O O O Si Si Hf O O Hf Hf O O O O Hf O O O O O Hf O Hf O O O O Hf O O Hf O Hf O Hf O O O O O O Hf O O O O Hf Hf Hf O Hf O O Hf O O O Hf O Hf O O O Hf Hf O O Hf O Hf O O O Hf O Hf O O Ba O O Yb O Yb O O O O Ba O Yb Ba O Yb Ba", "tags": "001010101101101100101000000111100101010101101000101000101111001110101011212122221212212111121121211212122211222212112122112122122122112111121211111111111111111111", "positions_angstrom": [[5.346, 7.885, 5.327], [6.791, 5.822, 5.728], [7.652, 10.004, 10.307], [0.037, 2.566, 6.543], [7.878, 6.574, 11.388], [3.437, 4.273, 7.962], [5.301, 5.908, 11.324], [1.665, 0.792, 5.575], [3.762, 9.046, 11.12], [7.146, 2.013, 10.069], [1.586, 2.216, 6.337], [7.052, 5.026, 9.463], [0.495, 9.448, 9.531], [2.336, 8.826, 7.073], [7.912, 0.801, 9.313], [1.853, 3.475, 9.931], [7.77, 0.373, 6.176], [4.191, 5.452, 5.703], [7.725, 3.569, 12.231], [1.474, 7.513, 7.55], [5.424, 2.266, 12.002], [8.383, 5.905, 5.997], [7.542, 0.557, 7.771], [5.347, 9.317, 7.523], [9.937, 8.491, 5.787], [5.214, 8.133, 8.638], [2.143, 9.734, 5.712], [0.347, 3.098, 12.278], [5.747, 6.54, 13.879], [4.004, 8.585, 9.593], [0.021, 0.262, 10.332], [5.153, 6.782, 7.723], [8.458, 3.424, 7.862], [2.892, 2.321, 12.167], [2.932, 2.97, 8.777], [4.051, 0.114, 11.291], [5.375, 6.476, 6.126], [7.974, 8.932, 12.957], [8.534, 5.994, 7.622], [2.176, 8.647, 11.363], [9.028, 3.075, 6.364], [7.637, 0.964, 12.494], [9.578, 5.092, 9.962], [8.937, 9.77, 5.876], [10.433, 7.362, 11.062], [9.098, 7.178, 5.25], [3.725, 9.862, 5.271], [1.899, 6.135, 6.77], [9.512, 1.098, 9.396], [8.52, 4.809, 8.732], [4.681, 6.656, 12.686], [2.922, 4.879, 6.531], [5.168, 9.394, 5.895], [10.449, 7.977, 7.241], [8.197, 10.045, 11.86], [0.84, 8.941, 5.008], [6.4, 7.678, 9.639], [1.3, 1.125, 10.694], [9.823, 10.276, 11.722], [1.475, 2.638, 11.296], [6.382, 10.398, 5.462], [2.355, 1.893, 7.723], [1.076, 8.139, 10.261], [4.068, 2.237, 9.693], [7.014, 2.276, 11.687], [8.192, 1.866, 5.668], [4.132, 1.725, 11.232], [2.261, 3.598, 5.739], [1.675, 7.189, 9.113], [8.988, 4.465, 5.512], [9.451, 6.09, 11.278], [6.591, 6.255, 10.414], [4.04, 2.414, 23.567], [9.437, 0.879, 19.504], [2.751, 4.168, 23.937], [3.943, 9.677, 16.489], [1.375, 4.166, 22.467], [0.252, 9.417, 22.171], [8.032, 5.91, 21.976], [8.027, 9.411, 21.976], [3.158, 7.72, 16.392], [4.037, 9.414, 23.568], [9.796, 6.515, 19.138], [5.506, 5.915, 22.169], [5.191, 7.664, 23.988], [6.711, 4.215, 20.33], [2.779, 9.415, 21.984], [7.965, 5.757, 19.846], [0.26, 7.04, 16.337], [8.997, 7.403, 17.263], [3.923, 1.292, 16.343], [7.997, 7.663, 23.928], [6.736, 0.63, 20.304], [8.1, 8.044, 15.666], [1.374, 7.667, 22.469], [10.378, 9.056, 17.754], [2.746, 0.665, 23.939], [6.326, 9.374, 19.369], [1.332, 8.371, 19.887], [4.043, 5.914, 23.565], [7.254, 2.377, 18.07], [6.626, 4.166, 22.462], [4.028, 3.39, 18.69], [10.437, 7.667, 23.992], [5.193, 4.165, 23.99], [2.749, 7.668, 23.94], [2.001, 5.895, 18.3], [1.668, 4.144, 20.416], [9.285, 9.414, 23.56], [2.782, 5.918, 21.984], [0.255, 2.417, 22.171], [5.501, 9.417, 22.172], [5.732, 10.065, 17.525], [9.287, 2.416, 23.561], [1.577, 7.739, 17.691], [8.112, 2.304, 19.863], [5.188, 0.666, 23.992], [2.547, 2.402, 19.744], [7.995, 0.667, 23.925], [10.436, 0.666, 23.989], [2.961, 9.736, 19.843], [8.195, 8.821, 18.767], [7.998, 4.168, 23.938], [6.737, 7.414, 20.321], [6.618, 0.666, 22.46], [8.029, 2.424, 21.977], [9.958, 9.518, 19.61], [0.258, 5.918, 22.176], [10.44, 4.164, 23.991], [1.505, 0.65, 20.363], [1.372, 0.666, 22.467], [9.287, 5.914, 23.563], [1.217, 2.762, 18.325], [5.772, 3.57, 16.414], [6.621, 7.666, 22.459], [2.491, 9.69, 17.856], [7.798, 4.023, 16.553], [1.936, 3.3, 15.268], [9.798, 4.25, 17.228], [2.78, 2.412, 21.985], [0.42, 4.704, 18.852], [5.503, 2.417, 22.171], [5.171, 2.106, 17.708], [9.246, 4.022, 19.902], [3.305, 9.878, 14.64], [3.736, 5.079, 15.633], [4.61, 8.245, 12.204], [3.253, 6.179, 13.215], [9.268, 3.774, 13.57], [4.491, 8.511, 19.536], [2.557, 1.415, 14.511], [9.71, 5.745, 12.827], [4.001, 0.927, 19.379], [8.11, 5.108, 14.947], [0.702, 0.773, 15.179], [8.675, 0.012, 15.168], [7.591, 5.824, 17.804], [7.77, 6.927, 13.87], [1.615, 7.951, 14.027], [8.855, 2.606, 15.409], [0.396, 2.538, 16.385], [4.252, 5.797, 19.76]]}, "structure_after_r2SCAN": {"cell_angstrom": [10.5, 10.5, 29.0], "elements": "O O O O O O O O Si O Si O O O Si O Si O O Si O Si O O Si Si Si O O O Si O O O Si O Si O O O Si O O O O O O O O Si Si Si Si O Si O O O O Si O O Si O Si O Si O O O Si Si Hf O O Hf Hf O O O O Hf O O O O O Hf O Hf O O O O Hf O O Hf O Hf O Hf O O O O O O Hf O O O O Hf Hf Hf O Hf O O Hf O O O Hf O Hf O O O Hf Hf O O Hf O Hf O O O Hf O Hf O O Ba O O Yb O Yb O O O O Ba O Yb Ba O Yb Ba", "tags": "001010101101101100101000000111100101010101101000101000101111001110101011212122221212212111121121211212122211222212112122112122122122112111121211111111111111111111", "positions_angstrom": [[5.346, 7.885, 5.327], [6.791, 5.822, 5.728], [7.724, 9.985, 10.304], [0.037, 2.566, 6.543], [7.93, 6.589, 11.349], [3.437, 4.273, 7.962], [5.355, 5.89, 11.321], [1.665, 0.792, 5.575], [3.789, 9.032, 11.112], [7.168, 1.986, 10.041], [1.586, 2.216, 6.337], [7.063, 5.025, 9.457], [0.587, 9.474, 9.479], [2.336, 8.826, 7.073], [7.949, 0.779, 9.303], [1.894, 3.509, 9.93], [7.77, 0.373, 6.176], [4.191, 5.452, 5.703], [7.746, 3.592, 12.141], [1.474, 7.513, 7.55], [5.471, 2.215, 11.987], [8.383, 5.905, 5.997], [7.542, 0.557, 7.771], [5.347, 9.317, 7.523], [9.937, 8.491, 5.787], [5.214, 8.133, 8.638], [2.143, 9.734, 5.712], [0.411, 3.095, 12.226], [5.896, 6.608, 13.837], [4.001, 8.587, 9.576], [0.087, 0.282, 10.276], [5.153, 6.782, 7.723], [8.458, 3.424, 7.862], [2.958, 2.302, 12.123], [2.932, 2.97, 8.777], [4.08, 0.101, 11.275], [5.375, 6.476, 6.126], [8.08, 8.941, 12.958], [8.534, 5.994, 7.622], [2.205, 8.639, 11.363], [9.028, 3.075, 6.364], [7.724, 0.983, 12.466], [9.615, 5.09, 9.922], [8.937, 9.77, 5.876], [10.425, 7.414, 10.99], [9.098, 7.178, 5.25], [3.725, 9.862, 5.271], [1.899, 6.135, 6.77], [9.549, 1.092, 9.345], [8.52, 4.809, 8.732], [4.777, 6.661, 12.682], [2.922, 4.879, 6.531], [5.168, 9.394, 5.895], [10.449, 7.977, 7.241], [8.29, 10.052, 11.857], [0.84, 8.941, 5.008], [6.411, 7.684, 9.627], [1.366, 1.15, 10.622], [9.908, 10.298, 11.672], [1.549, 2.637, 11.273], [6.382, 10.398, 5.462], [2.355, 1.893, 7.723], [1.115, 8.16, 10.241], [4.096, 2.229, 9.656], [7.057, 2.265, 11.653], [8.192, 1.866, 5.668], [4.184, 1.706, 11.185], [2.261, 3.598, 5.739], [1.701, 7.185, 9.106], [8.988, 4.465, 5.512], [9.5, 6.109, 11.215], [6.623, 6.262, 10.406], [4.508, 2.225, 23.31], [9.864, 0.731, 19.278], [3.219, 3.978, 23.68], [4.37, 9.458, 16.32], [1.843, 3.977, 22.21], [0.72, 9.227, 21.913], [8.5, 5.72, 21.719], [8.495, 9.222, 21.719], [3.605, 7.524, 16.293], [4.505, 9.225, 23.31], [10.218, 6.322, 18.95], [5.974, 5.726, 21.912], [5.659, 7.475, 23.731], [7.158, 4.012, 20.087], [3.247, 9.225, 21.727], [8.413, 5.57, 19.64], [0.691, 6.866, 16.214], [9.445, 7.264, 17.141], [4.351, 1.076, 16.174], [8.465, 7.474, 23.671], [7.184, 0.46, 20.063], [8.546, 7.926, 15.558], [1.842, 7.478, 22.212], [10.853, 8.87, 17.622], [3.214, 0.475, 23.681], [6.8, 9.202, 19.138], [1.825, 8.146, 19.707], [4.51, 5.725, 23.308], [7.669, 2.186, 17.838], [7.094, 3.977, 22.205], [4.407, 3.194, 18.489], [10.905, 7.478, 23.735], [5.661, 3.976, 23.732], [3.217, 7.478, 23.683], [2.425, 5.676, 18.086], [2.089, 3.941, 20.175], [9.753, 9.225, 23.302], [3.25, 5.729, 21.726], [0.723, 2.228, 21.914], [5.969, 9.227, 21.915], [6.227, 9.919, 17.29], [9.755, 2.226, 23.303], [2.025, 7.546, 17.56], [8.533, 2.141, 19.627], [5.656, 0.476, 23.734], [2.931, 2.216, 19.493], [8.463, 0.478, 23.668], [10.904, 0.476, 23.732], [3.434, 9.55, 19.619], [8.671, 8.698, 18.584], [8.466, 3.979, 23.68], [7.197, 7.246, 20.088], [7.086, 0.477, 22.202], [8.497, 2.234, 21.719], [10.463, 9.407, 19.45], [0.726, 5.728, 21.919], [10.908, 3.975, 23.734], [1.907, 0.42, 20.106], [1.84, 0.477, 22.21], [9.755, 5.724, 23.305], [1.591, 2.59, 18.091], [6.114, 3.413, 16.285], [7.089, 7.477, 22.202], [2.915, 9.513, 17.67], [8.107, 3.915, 16.437], [2.302, 3.079, 15.146], [10.152, 4.143, 17.024], [3.248, 2.223, 21.728], [0.831, 4.508, 18.623], [5.971, 2.227, 21.914], [5.566, 1.906, 17.526], [9.677, 3.834, 19.679], [3.627, 9.669, 14.537], [4.021, 4.92, 15.525], [4.669, 8.231, 12.16], [3.375, 6.138, 13.22], [9.331, 3.729, 13.455], [4.958, 8.347, 19.238], [2.884, 1.198, 14.408], [9.793, 5.729, 12.744], [4.421, 0.748, 19.172], [8.241, 5.029, 14.839], [1.0, 0.589, 15.02], [8.713, -0.039, 15.242], [7.971, 5.709, 17.643], [7.959, 6.88, 13.807], [1.731, 7.922, 14.013], [9.11, 2.524, 15.24], [0.676, 2.38, 16.171], [4.719, 5.603, 19.498]]}, "run_times": ["melt and quench of 2 cells with the learned potential PET-MAD, 64 runs (162 atoms): 2,030 to 5,521 s each on 4 vCPUs (AMD EPYC, Intel Xeon).", "r²SCAN relaxation in VASP, 128 runs (162 atoms): 865 to 6,816 s each on 16 vCPUs (AMD EPYC, Intel Xeon).", "HSE06 single point in VASP, 4 runs (162 atoms): 1,138 to 2,024 s each on 16 vCPUs (AMD EPYC, Intel Xeon)."]}